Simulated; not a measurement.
{"formula": "Ca3PbO", "space_group": "Pm-3m", "property": "effective masses", "method": {"name": "r²SCAN without spin–orbit coupling or phonons, as the bare bands' conductivity masses, averaged over each edge's carriers at 300 K", "program": "The DFT code and BoltzTraP2 26.3.1", "known_error": "In our tests on two lead chalcogenides, of whose gaps spin–orbit coupling takes much, masses without it were about four times the measured ones or more."}, "notes": ["The distance to the next band is the least at one k-point, among the states within 0.1 eV of the edge.", "The remaining notes are on the crystal's structure and ground state.", "Without spin–orbit coupling, the gap in r²SCAN of a compound of Pb, Bi or Po can be far wider than the real one, as it is in PbTe and Bi₂Te₃.", "With spin–orbit coupling a gap in r²SCAN is usually too narrow, so it needn't be nearer the real one than the gap without."], "caution": "Some of these results are doubtful; see the notes after them.", "values": {"electron_mass_mₑ": 0.096, "electron_density_of_states_mass_mₑ": 0.24, "effective_density_of_conduction_states_at_300_K_per_cm3": 2.9e+18, "conduction_bottom_at": "Γ", "distance_to_the_next_conduction_band_eV": 0.0, "hole_mass_mₑ": 0.091, "hole_density_of_states_mass_mₑ": 0.27, "effective_density_of_valence_states_at_300_K_per_cm3": 3.6e+18, "valence_top_at": "Γ", "distance_to_the_next_valence_band_eV": 0.0}, "structure": {"cell": {"a": 4.837}, "sites": [["Ca", "3c", 0, 0.5, 0.5], ["Pb", "1a", 0, 0, 0], ["O", "1b", 0.5, 0.5, 0.5]], "relaxed_in": "r²SCAN", "starting_structure": "a measured one from the Crystallography Open Database"}, "ground_state": {"method": "r²SCAN", "program": "dft", "energy_above_hull_meV_per_atom": 0, "magnetic_order": "none"}, "notes_on_the_results": {"notes": ["Spin–orbit coupling, which is left out, takes much of HSE06's gap, so the real masses may be far from these, and even several times lighter.", "Two bands meet at the conduction bottom.", "Three bands meet at the valence top.", "With spin–orbit coupling HSE06 leaves little or no gap, so the real crystal may be a semimetal without these band edges.", "A check of the slopes at some points suggests that the interpolation makes the holes about 8% too heavy."]}, "run_times": {"this_property": ["r²SCAN single point with band energies, 7 runs (5 atoms, 256 k-points): from 5 s (bands at 1 k-point) to 11 s (bands at 320 k-points) on 4 vCPUs (AMD EPYC), summing to 59 s.", "BoltzTraP2, band interpolation and Boltzmann transport (5 atoms, 5 bands, 198 irreducible k-points): 11 s on 4 vCPUs (AMD EPYC).", "Together these used 4.7 vCPU-minutes."]}}